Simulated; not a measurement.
{"formula": "Ca2W3O8", "space_group": "Cm", "property": "orbital make-up of the electronic states", "method": {"name": "r²SCAN+U (U = 3 eV on W), with Löwdin's projections of the states", "program": "our DFT code", "known_error": "In our tests on eleven compounds of Cr to Ni, VASP's U, which acts on other orbitals than our DFT code's, gave the d states 1 to 9 points more of the valence edge, in one made the lowest empty state another band's, and moved the d states' centre up by up to 0.4 eV and the anion's p down by up to 0.6 in the five where those were compared, while another choice of orbitals often changes a share by 10 to 60% of itself."}, "notes": ["Our DFT code projects the states on free atoms' orbitals, made orthogonal by Löwdin's method, and our own script averages over energy, so counts and shares are approximate.", "A shell's centre is the mean energy of the middle 80% of its filled states, over all its element's atoms, and its marks are the means around their 10% and 90% points. Its count includes its share of the bonds, so a formally empty shell has one too.", "What a shell has below the lowest energy that is counted, as in the 2s bands of N, O and F, is left out, so its count can be short.", "Energies are from the valence-band top, and states are counted down to −12 eV. A shell may have gaps between its marks, so its centre is a mean and needn't be a level. Weight in a distant band can pull a mark far out, and the centre too.", "The U lowers the filled states of the shell that it acts on and raises the empty ones, so these figures depend on its size.", "The shares of the highest filled and the lowest empty state are means over any states that are degenerate with them. Those within 0.3 eV can differ, since a flatter band nearby can outweigh that state.", "The rest of the states lies in shells that aren't named, such as most elements' outer s, or in no orbital, as between the atoms. Most metals' empty p shells aren't projected on, so their neighbours' counts and shares take in part of that weight.", "The empty d shell of Ca is projected on for the shares, and not for the counts.", "The d shell of Ca is wide enough to take in part of the neighbours' states, so its weight in the filled states can be too high.", "These states are calculated without spin–orbit coupling, which would split W 5d.", "The remaining notes are on the crystal's structure and ground state.", "In our tests on oxides, the gap in r²SCAN with a U missed measured ones by 0.5 eV on average, and was about as often too wide as too narrow.", "A U works against bonds between atoms of Mo or W, and favours moments in their place: in our tests with r²SCAN, it removed the pairs of MoO₂'s measured structure, and took the real La₂Mo₂O₇ from 9 to 67 meV per atom above the hull. This crystal has such bonds, so its energy above the hull is probably too high."], "caution": "The crystal's structure or ground state is in some doubt; see the notes after the results.", "structure": {"cell": {"a": 11.528, "b": 5.834, "c": 5.065, "beta": 105.64}, "sites": [["Ca", "2a", 0, 0, 0], ["Ca", "2a", 0.4416, 0, 0.3269], ["W", "2a", 0.714, 0, 0.0996], ["W", "4b", 0.2142, 0.2694, 0.6687], ["O", "2a", 0.1162, 0, 0.7185], ["O", "2a", 0.3082, 0, 0.5777], ["O", "2a", 0.5797, 0, 0.7378], ["O", "2a", 0.8195, 0, 0.5308], ["O", "4b", 0.117, 0.2771, 0.2647], ["O", "4b", 0.3333, 0.2698, 0.0352]], "relaxed_in": "r²SCAN+U (U = 3 eV on W)", "starting_structure": "a calculated one from the Open Quantum Materials Database"}, "values": {"filled_shells": {"W 5d": {"electrons_per_atom": 3.7, "centre_eV": -4.06, "lower_mark_eV": -7.0, "upper_mark_eV": -0.4}, "O 2p": {"electrons_per_atom": 5.0, "centre_eV": -4.55, "lower_mark_eV": -6.7, "upper_mark_eV": -2.3}}, "shares_within_0.3_eV_of_the_valence_band_top_percent": {"W 5d": 63, "O 2p": 31, "Ca 3d": 1, "the rest": 4}, "shares_within_0.3_eV_of_the_conduction_band_bottom_percent": {"W 5d": 67, "O 2p": 25, "Ca 3d": 2, "the rest": 6}, "shares_of_the_highest_filled_state_percent": {"W 5d": 62, "O 2p": 32, "Ca 3d": 2, "the rest": 4}, "shares_of_the_lowest_empty_state_percent": {"W 5d": 69, "O 2p": 23, "Ca 3d": 2, "the rest": 6}}, "ground_state": {"method": "r²SCAN+U", "program": "our DFT code", "energy_above_hull_meV_per_atom": 170, "magnetic_order": "none"}, "notes_on_the_results": {"notes": ["The remaining notes are on the crystal's structure and ground state.", "The lowest calculated mixture of competing phases rests on the fitted energy of W, with which that metal's compounds are usually off by 0.1 eV for each of its atoms, and seldom by over 0.3. Alloys and other metal-rich compounds of W are left out in r²SCAN+U, and one of them might lower the mixture."]}, "run_times": {"this_property": ["Our DFT code, r²SCAN+U single point with density of states, 2 runs (13 atoms, 5×5×5 k-mesh, 1,452-point k-mesh for the density of states): 55 to 56 s each on 16 vCPUs (AMD EPYC).", "Of these, the runs added for the analysis of the shells (methods run: r²SCAN+U) used 15 vCPU-minutes.", "Of these, the runs added for the analysis of the band edges (methods run: r²SCAN+U) used 15 vCPU-minutes.", "A calculation may also rest on runs that weren't added for it."]}}